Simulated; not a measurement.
{"formula": "NiGa2S4", "space_group": "C2", "property": "refractive index and optical absorption", "method": {"name": "r²SCAN by independent particles, moved to HSE06's gap, without excitons, local fields, phonons or spin–orbit coupling", "program": "dft", "known_error": "We have no test on magnets, and in our tests on 54 other crystals with direct gaps over 1.2 eV, it missed the refractive index measured below the gap by 3% on average."}, "notes": ["HSE06 can open a false gap in a magnetic chalcogenide, pnictide or intermetallic compound of V, Cr, Fe, Co or Ni that is really a metal, or make a real gap far too wide: in one of our tests three times the measured one.", "The onsets share the error of HSE06's gap. In our tests on 44 magnetic insulators of 3d metals, HSE06 missed the measured gap, mostly an edge of absorption, by 0.7 eV on average, and was usually too wide.", "The remaining notes are on the crystal's structure and ground state.", "r²SCAN can choose the wrong magnetic order, or give one to a crystal that really has none."], "caution": "Some of these results are doubtful; see the notes after them.", "structure": {"cell": {"a": 7.364, "b": 10.14, "c": 5.288, "beta": 133.08}, "sites": [["Ni", "2a", 0, 0, 0], ["Ga", "2a", 0, 0.4832, 0], ["Ga", "2b", 0, 0.7386, 0.5], ["S", "4c", 0.244, 0.8572, 0.0029], ["S", "4c", 0.2492, 0.6098, 0.489]], "relaxed_in": "r²SCAN", "starting_structure": "a calculated one from the Alexandria database"}, "values": {"refractive_index_at_long_wavelengths": 2.39, "electronic_permittivity": 5.73, "refractive_index_at_589_nm": 2.57, "refractive_index_at_589_nm_by_polarisation": {"along b": 2.5, "along a": 2.54, "perpendicular to the ab plane": 2.68}, "birefringence_at_long_wavelengths": 0.117, "birefringence_at_589_nm": 0.182, "abbe_number": null, "onset_of_direct_absorption_at_1_per_μm_eV": 2.47, "onset_above_band_gap_eV": 0.24, "onset_of_direct_absorption_at_10_per_μm_eV": 2.91, "direct_absorption_at_589_nm_per_μm": 0, "efficiency_of_an_ideal_solar_cell_0.5_μm_thick_by_direct_absorption_percent": 12.1}, "ground_state": {"method": "r²SCAN", "program": "dft", "energy_above_hull_meV_per_atom": 52, "magnetic_order": "antiferromagnetic"}, "notes_on_the_results": {"notes": ["Every transition is moved up by 1.53 eV, which makes the least direct gap 2.30 eV, as in HSE06. The band gap in HSE06 is 2.24 eV, and without phonons nothing is absorbed between the two.", "The transition across r²SCAN's least direct gap is forbidden or nearly so: its Kane energy 2|p|²/m is under 0.01 eV. The first transition at that point whose mean Kane energy is 1 eV or more lies 2.26 eV higher.", "Some polarisation reaches 1 per μm at 2.42 eV, and at 2.67 eV all of them do, a spread of 0.26 eV. The first polarisation lies at 25° from c and the last at 10° from a, 82° apart.", "Up to 9 eV, the mean ε₂, smoothed by 0.1 eV, has peaks of 3.6 at 3.2 eV and 8.8 at 8.5 eV.", "The mean index rises by 0.2398 from 656 to 486 nm, for an Abbe number of 6.6, which doesn't count, since the crystal absorbs at or near those wavelengths.", "Sunlight (AM1.5G) offers 10.0 mA/cm² above the band gap of 2.24 eV, of which a film 500 nm thick on a mirror, with no reflection at its front, absorbs 6.9 by direct transitions. With only the radiative loss of a perfect absorber with that gap, a film's efficiency would be 12.1%. That is as uncertain as the absorption near the edge.", "The shift exceeds the gap that it corrects, so the strength of the absorption near the edge is uncertain. Where that absorption is strong, the index is uncertain too, even at long wavelengths. In a magnet one shift for all transitions is crude, and those within an ion's own shell, which colour many such crystals, are missing.", "The remaining notes are on the crystal's structure and ground state.", "The crystal's relaxation began in space group I-4 with 7 atoms in the primitive cell, and didn't keep that symmetry.", "The crystal lies 52 meV per atom above another structure of this formula, one from the Materials Project in space group P-3m1.", "Without a U, the gap in r²SCAN of a compound with moments on an open d shell can be several times too narrow."]}, "run_times": {"this_property": ["HSE06 single point with band energies (28 atoms, 16 k-points, bands at 3 k-points, spin-polarised): 65 s on 16 vCPUs (AMD EPYC).", "r²SCAN single point with independent-particle optics (28 atoms, 128 k-points, 266 bands, k·p interpolation between the k-points, spin-polarised): 3.4 min on 16 vCPUs (AMD EPYC).", "r²SCAN single point with independent-particle optics (28 atoms, 128 k-points, 1 k-point for the optics, 60 empty bands, spin-polarised): 97 s on 16 vCPUs (AMD EPYC).", "Together these used 98 vCPU-minutes."]}}